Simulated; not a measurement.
{"formula": "Ag2Sn3Se8", "space_group": "C2/m", "property": "plasma frequency and Fermi velocity", "method": {"name": "r²SCAN+rVV10", "program": "The DFT code and BoltzTraP2 26.3.1", "known_error": "In our tests on 28 metals, its plasma frequencies missed the measured ones by 13% in the median and were mostly too high, most of all in the magnets Fe and FeSn, at 1.7 and 2.6 times the measured."}, "notes": ["BoltzTraP2 interpolated the bands from 512 irreducible k-points. The sums over the Fermi surface are at 300 K, without spin–orbit coupling. The plasma frequency is Drude's, unscreened. All electrons are taken to have one mean free path λ, which isn't calculated. Correlations that make electrons heavier are left out."], "values": {"plasma_frequency_eV": 1.51, "rms_fermi_velocity_1e5_m_per_s": 2.76, "resistivity_times_mean_free_path_1e-16_ohm_m2": 61.6, "lowest_plasma_frequency_eV": 0.47, "highest_plasma_frequency_eV": 1.96, "resistivity_times_mean_free_path_along_best_axis_1e-16_ohm_m2": 37.6, "resistivity_times_mean_free_path_along_worst_axis_1e-16_ohm_m2": 533}, "structure": {"cell": {"a": 12.834, "b": 7.585, "c": 6.916, "beta": 98.38}, "sites": [["Ag", "4i", 0.2854, 0, 0.9409], ["Sn", "2a", 0, 0, 0], ["Sn", "4h", 0, 0.2525, 0.5], ["Se", "4i", 0.1204, 0, 0.3544], ["Se", "4i", 0.3804, 0, 0.6189], ["Se", "8j", 0.1301, 0.2328, 0.8527]], "relaxed_in": "r²SCAN+rVV10", "starting_structure": "a calculated one from the Alexandria database"}, "ground_state": {"method": "r²SCAN+rVV10", "program": "dft", "energy_above_hull_meV_per_atom": 92, "magnetic_order": "none"}, "notes_on_the_results": {"notes": ["The plasma frequency is 1.96 eV at 2° from [101], 1.67 along b and 0.47 at 24° from c, with a root mean square of 1.51. On their own k-mesh, these sums have 0.29 states per eV and atom at the Fermi level.", "The resistivity times λ is 37.6 × 10⁻¹⁶ Ω m² along [101], 49.5 along b and 533 at 23° from c, with a harmonic mean of 61.6."]}, "run_times": {"this_property": ["r²SCAN+rVV10 single point with band energies, 5 runs (13 atoms, 135 k-points): from 17 s (bands at 72 k-points) to 48 s (bands at 512 k-points) on 16 vCPUs (AMD EPYC), summing to 2.9 min.", "BoltzTraP2, band interpolation and Boltzmann transport, 3 runs (13 atoms, 5 bands): from 3 s (72 irreducible k-points) to 4 s (512 irreducible k-points) on 4 vCPUs (AMD EPYC), summing to 10 s.", "Together these used 47 vCPU-minutes."]}}